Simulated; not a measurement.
{"formula": "SrNbF7", "space_group": "P2_1/m", "property": "elastic stiffness", "method": {"name": "r²SCAN, from the stresses under strains of about 1% with the atoms relaxed, at 0 K", "program": "dft", "known_error": "In our tests of r²SCAN on semiconductors and insulators without moments, the bulk modulus was typically 6% from the measured one (167 crystals), and the shear modulus 4%, mostly too high (57)."}, "notes": ["The constants are the independent ones, in Voigt's notation, with x along a and y in the plane of a and b.", "The first three moduli are a polycrystal's, as Hill's means of Reuss's and Voigt's bounds, and they give the sound speeds and the Debye temperature. The hydrostatic bulk modulus is a single crystal's, in the limit of zero pressure. The minimum conductivity is Cahill's estimate of what vibrations alone would carry in the same solid fully disordered, at high temperature, and isn't the crystal's.", "An elastically stable crystal can still have unstable vibrations.", "The remaining notes are on the crystal's structure and ground state.", "The gap of a halide in r²SCAN is typically 25 to 35% too narrow, by our tests."], "structure": {"cell": {"a": 4.872, "b": 7.216, "c": 6.716, "beta": 94.32}, "sites": [["Sr", "2e", 0.0312, 0.25, 0.3193], ["Nb", "2e", 0.4642, 0.25, 0.783], ["F", "2e", 0.1667, 0.25, 0.9546], ["F", "2e", 0.5812, 0.25, 0.5055], ["F", "2e", 0.6491, 0.25, 0.0525], ["F", "4f", 0.1908, 0.0756, 0.6418], ["F", "4f", 0.325, 0.5267, 0.2153]], "relaxed_in": "r²SCAN", "starting_structure": "a calculated one from the Open Quantum Materials Database"}, "values": {"bulk_modulus_GPa": 58.5, "shear_modulus_GPa": 30.6, "young_modulus_GPa": 78.2, "poisson_ratio": 0.28, "elastically_stable": true, "elastic_constants_GPa": {"C11": 84.9, "C12": 39.5, "C13": 34.2, "C22": 106, "C23": 44.3, "C33": 105, "C44": 32.4, "C55": 38.3, "C66": 27.8, "C15": -4.9, "C25": -0.9, "C35": 14.1, "C46": -4.6}, "density_g_per_cm3": 4.42, "hydrostatic_bulk_modulus_GPa": 57.9, "bulk_modulus_bounds_GPa": [57.9, 59.1], "shear_modulus_bounds_GPa": [29.7, 31.6], "universal_anisotropy_index": 0.34, "bulk_over_shear_modulus": 1.91, "young_moduli_along_x_y_z_GPa": [65.0, 78.9, 75.3], "linear_compressibilities_along_x_y_z_per_TPa": [7.54, 4.35, 5.37], "longitudinal_sound_speed_km_per_s": 4.74, "transverse_sound_speed_km_per_s": 2.63, "mean_sound_speed_km_per_s": 2.93, "debye_temperature_K": 370, "minimum_lattice_thermal_conductivity_W_per_m_K": 1.0}, "ground_state": {"method": "r²SCAN", "program": "dft", "energy_above_hull_meV_per_atom": 0, "magnetic_order": "none"}, "run_times": {"this_property": ["r²SCAN relaxation in a fixed cell for the elastic constants, 9 runs (18 atoms, 80 k-points): from 11 s (5 steps) to 21 s (6 steps) on 16 vCPUs (AMD EPYC), summing to 2.5 min."]}}